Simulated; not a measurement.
{"pair": "Ru–Sn", "atomic_numbers": [44, 50], "series": ["Short-range repulsion between Ru and another atom", "Short-range repulsion between Sn and another atom"], "about": "The energy of two neutral atoms as they're pushed together, over that of the separate atoms in the same method. It sets how an ion scatters and slows in plasma etching, sputtering and implantation. Each value is that of the lowest electronic state found with the nuclei at rest. A real collision can be too fast to stay in that state, and can eject electrons, and in a solid the neighbours change the last few eV.", "method": "All-electron calculations in PySCF, spin-unrestricted, with scalar relativity (spin-free X2C), Gaussian nuclei, density fitting and no spin–orbit coupling. The basis is Dyall's uncontracted all-electron triple-zeta one, to which we added even-tempered diffuse functions, and d and f functions in its gaps. It has no counterpoise correction. Of the functionals, r²SCAN is the main one, and only ωB97M-V has a term for dispersion.", "search": "At each distance r²SCAN searched the spins and the numbers of filled σ, π, δ and φ orbitals, in the like double-zeta basis, with real orbitals and the symmetry C2v. It moved one electron at a time, tried the neighbouring distances' configurations and orbitals, and tried opposite spins on the two atoms. The other methods ranked up to twelve of its configurations within 2 eV of its lowest, in that basis. Its own lowest few and each of theirs were then run in the triple-zeta basis, where each method gives its lowest. They all start from r²SCAN's orbitals, so they can miss a state that it puts higher or lacks, as where Hartree–Fock would part the two spins further, or slide into another of the same symmetry. No solution's stability was tested, so one may be a saddle point, and too high. For each free atom, up to eight within 2 eV were run in every method. A d-block atom was also run from every high-spin filling of its s and d orbitals, and of their hybrids. Under about 100 eV, Hartree–Fock then made a like search of its own for the pair, and gives the lower of its two results. MP2 and CCSD(T) weren't run on that search's states.", "correlated_methods": "CCSD(T) is unrestricted MP2 in the triple-zeta basis, plus the difference between CCSD(T) and MP2 in the double-zeta one, without its highest empty orbitals. For the pair it's the lowest over the configurations that are lowest in r²SCAN, ωB97M-V or MP2. A run with an amplitude over 0.6 has broken down, and isn't counted, for the pair or for an atom. CCSD(T) also needs the same Hartree–Fock determinant in both bases. So under 100 eV it isn't given where a jump in the difference between their MP2 correlation energies suggests otherwise, as at about 0.2% of points. MP2 and CCSD(T) correlate the outer 28 of the 94 electrons, and are given only at distances where a gap still lies between those and the rest. In MP2 tests of four heavy pairs that freeze shallow shells, that raised the repulsion by up to 4% at 20 to 110 eV, and by up to 16% at a few eV.", "formulas": "ZBL, Kr–C and Molière aren't calculations of this pair. They're the general screened Coulomb formulas that simulators of sputtering and implantation use, with the last two on Firsov's screening length, as in SDTrimSP's manual (Mutzke et al., report IPP 2019-02).", "numerical_checks": "A sample of 89 pairs was searched again, about twice as widely. Atoms with open d shells are the hardest to search, and there is one such atom in 39 of those pairs, and two in 14. Of the sample's 1845 distances, the second search was over 0.05 eV lower at 5 (at worst by 0.08 eV, for Mg–La at 2.2 Å, or 4% of its energy of 2.11 eV), and the first at 4 (at worst by 0.12 eV, for Br–Zr at 2 Å, or 7.1% of its energy of -1.67 eV). At 24 test geometries of 12 pairs, a much finer grid, exact integrals on the same density, and dropping fewer nearly dependent functions each moved r²SCAN's repulsion by at most 0.004 eV, and at most 0.7%.", "lab_check": "This sort of pair hasn't been checked against measurements, which we have only for pairs of noble gases. Pairs of noble gases missed our check against 26 curves of 14 pairs, which were fitted to the scattering of fast beams between 1954 and 1974, and mostly come from one review (Leonas, Sov. Phys. Usp. 15, 266 (1973)). At the middles of those curves, from 0.4 to 78 eV, r²SCAN's closest approach is off by a mean 5.4% (the mark was 5%, the signed mean is +3.7% and the worst 13%), CCSD(T)'s by 5.4% and the ZBL formula's by 9.7%. In its changes between pairs, of a mean 0.61 Å, r²SCAN is off by 21% (the mark was a third), with the right sign in 219 of the 222 over 0.1 Å.", "doubts": ["Some of these results are doubtful; see the notes after them."], "free_atoms_in_r²SCAN": {"Ru": {"spin": 4, "highest_filled_level_eV": -4.29}, "Sn": {"spin": 2, "highest_filled_level_eV": -4.41}}, "energies_eV": [{"distance_Å": 0.35, "r²SCAN": 8563.5, "LDA": 8538.0, "PBE0": 8557.6, "ωB97M-V": 8562.7, "Hartree–Fock": 8579.2, "ZBL": 8647.8, "Kr–C": 8082.5, "Molière": 9071.0}, {"distance_Å": 0.4, "r²SCAN": 5884.4, "LDA": 5862.8, "PBE0": 5880.2, "ωB97M-V": 5884.1, "Hartree–Fock": 5899.4, "ZBL": 5975.8, "Kr–C": 5554.4, "Molière": 6517.0}, {"distance_Å": 0.45, "r²SCAN": 4229.7, "LDA": 4211.4, "PBE0": 4226.8, "ωB97M-V": 4229.9, "Hartree–Fock": 4243.9, "ZBL": 4245.5, "Kr–C": 3918.4, "Molière": 4783.9}, {"distance_Å": 0.5, "r²SCAN": 3140.0, "LDA": 3126.1, "PBE0": 3138.1, "ωB97M-V": 3140.9, "Hartree–Fock": 3152.4, "ZBL": 3084.9, "Kr–C": 2825.1, "Molière": 3567.5}, {"distance_Å": 0.6, "r²SCAN": 1797.6, "LDA": 1785.4, "PBE0": 1795.7, "ωB97M-V": 1797.7, "Hartree–Fock": 1809.5, "ZBL": 1716.5, "Kr–C": 1546.9, "Molière": 2051.5}, {"distance_Å": 0.7, "r²SCAN": 1029.0, "LDA": 1019.5, "PBE0": 1027.3, "ωB97M-V": 1029.0, "Hartree–Fock": 1037.8, "ZBL": 1006.7, "Kr–C": 893.2, "Molière": 1216.9}, {"distance_Å": 0.8, "r²SCAN": 606.9, "LDA": 599.9, "PBE0": 605.9, "ωB97M-V": 606.9, "Hartree–Fock": 613.5, "ZBL": 613.9, "Kr–C": 536.0, "Molière": 737.6}, {"distance_Å": 0.9, "r²SCAN": 377.8, "LDA": 372.1, "PBE0": 377.0, "ωB97M-V": 377.7, "Hartree–Fock": 383.5, "ZBL": 386.2, "Kr–C": 330.9, "Molière": 454.3}, {"distance_Å": 1.0, "r²SCAN": 243.6, "LDA": 239.0, "PBE0": 243.3, "ωB97M-V": 244.0, "Hartree–Fock": 249.4, "MP2": 242.8, "CCSD(T)": 244.3, "ZBL": 249.2, "Kr–C": 208.6, "Molière": 283.3}, {"distance_Å": 1.1, "r²SCAN": 159.1, "LDA": 155.0, "PBE0": 159.0, "ωB97M-V": 159.5, "Hartree–Fock": 165.2, "MP2": 158.2, "CCSD(T)": 159.9, "ZBL": 164.5, "Kr–C": 133.5, "Molière": 178.5}, {"distance_Å": 1.2, "r²SCAN": 104.2, "LDA": 100.0, "PBE0": 104.2, "ωB97M-V": 104.5, "Hartree–Fock": 110.1, "MP2": 102.7, "CCSD(T)": 104.5, "ZBL": 110.7, "Kr–C": 86.54, "Molière": 113.4}, {"distance_Å": 1.3, "r²SCAN": 67.59, "LDA": 63.85, "PBE0": 67.74, "ωB97M-V": 67.99, "Hartree–Fock": 73.74, "MP2": 65.9, "CCSD(T)": 67.79, "ZBL": 75.92, "Kr–C": 56.61, "Molière": 72.54}, {"distance_Å": 1.4, "r²SCAN": 43.39, "LDA": 40.07, "PBE0": 43.64, "ωB97M-V": 43.72, "Hartree–Fock": 49.6, "MP2": 40.88, "CCSD(T)": 43.32, "ZBL": 52.92, "Kr–C": 37.32, "Molière": 46.68}, {"distance_Å": 1.5, "r²SCAN": 27.48, "LDA": 24.48, "PBE0": 27.69, "ωB97M-V": 27.58, "Hartree–Fock": 33.2, "MP2": 26.75, "CCSD(T)": 28.05, "ZBL": 37.45, "Kr–C": 24.75, "Molière": 30.19}, {"distance_Å": 1.6, "r²SCAN": 16.99, "LDA": 14.2, "PBE0": 17.15, "ωB97M-V": 16.91, "Hartree–Fock": 21.95, "MP2": 14.78, "CCSD(T)": 16.78, "ZBL": 26.86, "Kr–C": 16.5, "Molière": 19.62}, {"distance_Å": 1.8, "r²SCAN": 4.738, "LDA": 2.639, "PBE0": 5.043, "ωB97M-V": 5.059, "Hartree–Fock": 9.192, "MP2": 3.223, "CCSD(T)": 4.736, "ZBL": 14.33, "Kr–C": 7.422, "Molière": 8.374}, {"distance_Å": 2.0, "r²SCAN": -0.461, "LDA": -2.32, "PBE0": -0.064, "ωB97M-V": 0.013, "Hartree–Fock": 3.551, "MP2": -1.902, "CCSD(T)": -0.471, "ZBL": 7.947, "Kr–C": 3.384, "Molière": 3.62}, {"distance_Å": 2.2, "r²SCAN": -2.397, "LDA": -4.073, "PBE0": -1.954, "ωB97M-V": -1.778, "Hartree–Fock": 1.077, "MP2": -1.286, "CCSD(T)": -2.069, "ZBL": 4.543, "Kr–C": 1.559, "Molière": 1.58}], "closest_approach": {"about": "The turning point of a head-on collision with that energy in the centre-of-mass frame, by interpolating each method's energies.", "values": [{"energy_eV": 1, "distance_Å": {"r²SCAN": 1.922, "LDA": 1.849, "PBE0": 1.939, "ωB97M-V": 1.941, "MP2": 1.852, "CCSD(T)": 1.918, "ZBL": 2.781, "Kr–C": 2.316, "Molière": 2.311}, "formulas'_errors_in_%_of_r²SCAN's_distance": {"ZBL": 44.7, "Kr–C": 20.5, "Molière": 20.3}, "of_the_methods_but_Hartree–Fock": {"spread_in_%_of_r²SCAN's_distance": 4.8, "against_ZBL": "all stop the atoms closer together"}}, {"energy_eV": 3, "distance_Å": {"r²SCAN": 1.849, "LDA": 1.79, "PBE0": 1.86, "ωB97M-V": 1.861, "Hartree–Fock": 2.031, "MP2": 1.806, "CCSD(T)": 1.848, "ZBL": 2.354, "Kr–C": 2.031, "Molière": 2.045}, "formulas'_errors_in_%_of_r²SCAN's_distance": {"ZBL": 27.3, "Kr–C": 9.8, "Molière": 10.6}, "of_the_methods_but_Hartree–Fock": {"spread_in_%_of_r²SCAN's_distance": 3.8, "against_ZBL": "all stop the atoms closer together"}}, {"energy_eV": 10, "distance_Å": {"r²SCAN": 1.693, "LDA": 1.655, "PBE0": 1.697, "ωB97M-V": 1.696, "Hartree–Fock": 1.781, "MP2": 1.663, "CCSD(T)": 1.691, "ZBL": 1.921, "Kr–C": 1.725, "Molière": 1.758}, "formulas'_errors_in_%_of_r²SCAN's_distance": {"ZBL": 13.4, "Kr–C": 1.9, "Molière": 3.8}, "of_the_methods_but_Hartree–Fock": {"spread_in_%_of_r²SCAN's_distance": 2.5, "against_ZBL": "all stop the atoms closer together"}}, {"energy_eV": 30, "distance_Å": {"r²SCAN": 1.481, "LDA": 1.46, "PBE0": 1.483, "ωB97M-V": 1.482, "Hartree–Fock": 1.525, "MP2": 1.475, "CCSD(T)": 1.485, "ZBL": 1.566, "Kr–C": 1.453, "Molière": 1.501}, "formulas'_errors_in_%_of_r²SCAN's_distance": {"ZBL": 5.8, "Kr–C": -1.9, "Molière": 1.4}, "of_the_methods_but_Hartree–Fock": {"spread_in_%_of_r²SCAN's_distance": 1.7, "against_ZBL": "all stop the atoms closer together"}}, {"energy_eV": 100, "distance_Å": {"r²SCAN": 1.21, "LDA": 1.2, "PBE0": 1.21, "ωB97M-V": 1.21, "Hartree–Fock": 1.224, "MP2": 1.206, "CCSD(T)": 1.21, "ZBL": 1.227, "Kr–C": 1.166, "Molière": 1.228}, "formulas'_errors_in_%_of_r²SCAN's_distance": {"ZBL": 1.4, "Kr–C": -3.6, "Molière": 1.5}, "of_the_methods_but_Hartree–Fock": {"spread_in_%_of_r²SCAN's_distance": 0.8, "against_ZBL": "all stop the atoms closer together"}}, {"energy_eV": 300, "distance_Å": {"r²SCAN": 0.952, "LDA": 0.948, "PBE0": 0.952, "ωB97M-V": 0.952, "Hartree–Fock": 0.956, "ZBL": 0.957, "Kr–C": 0.921, "Molière": 0.988}, "formulas'_errors_in_%_of_r²SCAN's_distance": {"ZBL": 0.5, "Kr–C": -3.3, "Molière": 3.8}, "of_the_methods_but_Hartree–Fock": {"spread_in_%_of_r²SCAN's_distance": 0.4, "against_ZBL": "all stop the atoms closer together"}}, {"energy_eV": 1000, "distance_Å": {"r²SCAN": 0.705, "LDA": 0.704, "PBE0": 0.705, "ωB97M-V": 0.705, "Hartree–Fock": 0.707, "ZBL": 0.701, "Kr–C": 0.679, "Molière": 0.739}, "formulas'_errors_in_%_of_r²SCAN's_distance": {"ZBL": -0.6, "Kr–C": -3.8, "Molière": 4.7}, "of_the_methods_but_Hartree–Fock": {"spread_in_%_of_r²SCAN's_distance": 0.2, "against_ZBL": "all stop the atoms farther apart"}}, {"energy_eV": 3000, "distance_Å": {"r²SCAN": 0.508, "LDA": 0.507, "PBE0": 0.508, "ωB97M-V": 0.508, "Hartree–Fock": 0.509, "ZBL": 0.505, "Kr–C": 0.4906, "Molière": 0.531}, "formulas'_errors_in_%_of_r²SCAN's_distance": {"ZBL": -0.7, "Kr–C": -3.4, "Molière": 4.5}, "of_the_methods_but_Hartree–Fock": {"spread_in_%_of_r²SCAN's_distance": 0.2, "against_ZBL": "all stop the atoms farther apart"}}]}, "momentum_transfer_cross_section": {"about": "The classical scattering integral of 1 − cos θ over the impact area, at that energy in the centre-of-mass frame, by our own quadrature. A calculated curve counts only where it's positive, so the pair's attraction is left out. The nuclear stopping is the energy that the moving atom loses to one at rest, integrated over the impact area, and so is that area times half its loss in a head-on collision. It's for the elements' mean masses, and leaves out electronic stopping.", "values": [{"energy_eV": 100, "area_Å²": {"r²SCAN": 5.27, "LDA": 5.18, "PBE0": 5.28, "ωB97M-V": 5.28, "MP2": 5.24, "CCSD(T)": 5.28, "ZBL": 5.46, "Kr–C": 4.88, "Molière": 5.34}, "formulas'_errors_in_%_of_r²SCAN's_area": {"ZBL": 3.6, "Kr–C": -7.4, "Molière": 1.2}, "nuclear_stopping": {"Ru on Sn": {"energy_in_the_laboratory_eV": 185, "eV_Å²": {"r²SCAN": 485.0, "ZBL": 503.0}}, "Sn on Ru": {"energy_in_the_laboratory_eV": 217, "eV_Å²": {"r²SCAN": 570.0, "ZBL": 590.0}}}}, {"energy_eV": 300, "area_Å²": {"r²SCAN": 3.39, "LDA": 3.36, "PBE0": 3.39, "ωB97M-V": 3.39, "ZBL": 3.4, "Kr–C": 3.13, "Molière": 3.55}, "formulas'_errors_in_%_of_r²SCAN's_area": {"ZBL": 0.2, "Kr–C": -7.6, "Molière": 4.8}, "nuclear_stopping": {"Ru on Sn": {"energy_in_the_laboratory_eV": 555, "eV_Å²": {"r²SCAN": 935.0, "ZBL": 937.0}}, "Sn on Ru": {"energy_in_the_laboratory_eV": 652, "eV_Å²": {"r²SCAN": 1100.0, "ZBL": 1100.0}}}}, {"energy_eV": 1000, "area_Å²": {"r²SCAN": 1.89, "LDA": 1.88, "PBE0": 1.89, "ωB97M-V": 1.89, "ZBL": 1.89, "Kr–C": 1.76, "Molière": 2.07}, "formulas'_errors_in_%_of_r²SCAN's_area": {"ZBL": -0.3, "Kr–C": -6.7, "Molière": 9.7}, "nuclear_stopping": {"Ru on Sn": {"energy_in_the_laboratory_eV": 1851, "eV_Å²": {"r²SCAN": 1740.0, "ZBL": 1730.0}}, "Sn on Ru": {"energy_in_the_laboratory_eV": 2175, "eV_Å²": {"r²SCAN": 2040.0, "ZBL": 2040.0}}}}, {"energy_eV": 3000, "area_Å²": {"r²SCAN": 1.04, "LDA": 1.04, "PBE0": 1.04, "ωB97M-V": 1.04, "ZBL": 1.02, "Kr–C": 0.957, "Molière": 1.13}, "formulas'_errors_in_%_of_r²SCAN's_area": {"ZBL": -2.3, "Kr–C": -7.9, "Molière": 9.1}, "nuclear_stopping": {"Ru on Sn": {"energy_in_the_laboratory_eV": 5554, "eV_Å²": {"r²SCAN": 2870.0, "ZBL": 2800.0}}, "Sn on Ru": {"energy_in_the_laboratory_eV": 6524, "eV_Å²": {"r²SCAN": 3370.0, "ZBL": 3290.0}}}}]}, "electronic_states": {"about": "In r²SCAN. The screening is the energy as a share of the bare nuclei's repulsion. The spin is the excess of electrons with one spin over those with the other, or 2S. Where S² is well over S(S + 1), the determinant mixes several spin states, and its spin needn't be the true ground state's. Other methods' spins are given where their lowest configuration's differs. A dipole is positive if the second atom's end is. The next configuration's energy is over the lowest's, and is given only where one that was run lies within 1 eV. It has to differ in its numbers of σ, π, δ or φ electrons, or of doubly filled orbitals.", "values": [{"distance_Å": 0.35, "screening": 0.0946, "electrons": "36 σ, 38 π, 16 δ, 4 φ", "spin": 2, "S²": 2.07, "highest_filled_level_eV": -5.14, "dipole_D": -0.93, "starts_tried": 24}, {"distance_Å": 0.4, "screening": 0.0743, "electrons": "36 σ, 38 π, 16 δ, 4 φ", "spin": 2, "S²": 2.29, "highest_filled_level_eV": -4.93, "dipole_D": -2.52, "next_configuration_eV": 0.56, "starts_tried": 25}, {"distance_Å": 0.45, "screening": 0.0601, "electrons": "36 σ, 37 π, 17 δ, 4 φ", "spin": 4, "S²": 6.04, "highest_filled_level_eV": -4.25, "dipole_D": -2.68, "spin_in_other_methods": {"LDA": 2, "PBE0": 2, "ωB97M-V": 2, "Hartree–Fock": 6}, "next_configuration_eV": 0.18, "starts_tried": 31}, {"distance_Å": 0.5, "screening": 0.0496, "electrons": "36 σ, 38 π, 18 δ, 2 φ", "spin": 6, "S²": 12.02, "highest_filled_level_eV": -5.54, "dipole_D": -3.48, "starts_tried": 25}, {"distance_Å": 0.6, "screening": 0.034, "electrons": "37 σ, 40 π, 17 δ", "spin": 2, "S²": 2.01, "highest_filled_level_eV": -3.53, "dipole_D": -1.12, "spin_in_other_methods": {"LDA": 0, "PBE0": 0, "ωB97M-V": 0, "Hartree–Fock": 0}, "next_configuration_eV": 0.07, "starts_tried": 15}, {"distance_Å": 0.7, "screening": 0.0227, "electrons": "38 σ, 40 π, 16 δ", "spin": 0, "S²": 0.0, "highest_filled_level_eV": -4.77, "dipole_D": 1.45, "starts_tried": 9}, {"distance_Å": 0.8, "screening": 0.0153, "electrons": "38 σ, 40 π, 16 δ", "spin": 0, "S²": 0.0, "highest_filled_level_eV": -5.05, "dipole_D": 1.23, "starts_tried": 8}, {"distance_Å": 0.9, "screening": 0.0107, "electrons": "38 σ, 40 π, 16 δ", "spin": 0, "S²": 0.0, "highest_filled_level_eV": -5.16, "dipole_D": 0.93, "next_configuration_eV": 0.33, "starts_tried": 13}, {"distance_Å": 1.0, "screening": 0.00769, "electrons": "37 σ, 41 π, 16 δ", "spin": 2, "S²": 2.01, "highest_filled_level_eV": -4.79, "dipole_D": -0.56, "spin_in_other_methods": {"MP2": 0, "CCSD(T)": 0}, "next_configuration_eV": 0.57, "starts_tried": 15}, {"distance_Å": 1.1, "screening": 0.00553, "electrons": "37 σ, 41 π, 16 δ", "spin": 2, "S²": 2.01, "highest_filled_level_eV": -4.58, "dipole_D": -0.2, "spin_in_other_methods": {"LDA": 0, "MP2": 0, "CCSD(T)": 0}, "next_configuration_eV": 0.52, "starts_tried": 14}, {"distance_Å": 1.2, "screening": 0.00395, "electrons": "37 σ, 41 π, 16 δ", "spin": 2, "S²": 2.01, "highest_filled_level_eV": -4.15, "dipole_D": -0.1, "spin_in_other_methods": {"LDA": 0, "MP2": 0, "CCSD(T)": 0}, "next_configuration_eV": 0.07, "starts_tried": 41}, {"distance_Å": 1.3, "screening": 0.00277, "electrons": "38 σ, 40 π, 16 δ", "spin": 0, "S²": 0.0, "highest_filled_level_eV": -4.08, "dipole_D": 0.43, "spin_in_other_methods": {"Hartree–Fock": 2}, "next_configuration_eV": 0.46, "starts_tried": 36}, {"distance_Å": 1.4, "screening": 0.00192, "electrons": "38 σ, 40 π, 16 δ", "spin": 0, "S²": 0.0, "highest_filled_level_eV": -3.88, "dipole_D": 0.07, "spin_in_other_methods": {"Hartree–Fock": 2}, "next_configuration_eV": 0.54, "starts_tried": 37}, {"distance_Å": 1.5, "screening": 0.0013, "electrons": "38 σ, 40 π, 16 δ", "spin": 0, "S²": 0.19, "highest_filled_level_eV": -3.83, "dipole_D": 0.11, "spin_in_other_methods": {"Hartree–Fock": "4, though it failed on another state, which may be lower", "MP2": "2, though it failed on another state, which may be lower", "CCSD(T)": "2, though it failed on another state, which may be lower"}, "next_configuration_eV": 0.33, "starts_tried": 40}, {"distance_Å": 1.6, "screening": 0.000858, "electrons": "38 σ, 40 π, 16 δ", "spin": 0, "S²": 0.3, "highest_filled_level_eV": -3.54, "dipole_D": 0.09, "spin_in_other_methods": {"Hartree–Fock": 2}, "next_configuration_eV": 0.04, "starts_tried": 38}, {"distance_Å": 1.8, "screening": 0.000269, "electrons": "39 σ, 40 π, 15 δ", "spin": 2, "S²": 2.03, "highest_filled_level_eV": -4.35, "dipole_D": -0.39, "spin_in_other_methods": {"MP2": 0}, "next_configuration_eV": 0.72, "starts_tried": 36}, {"distance_Å": 2.0, "screening": -2.91e-05, "electrons": "39 σ, 40 π, 15 δ", "spin": 2, "S²": 2.05, "highest_filled_level_eV": -4.37, "dipole_D": -0.83, "spin_in_other_methods": {"Hartree–Fock": 0}, "next_configuration_eV": 0.36, "starts_tried": 37}, {"distance_Å": 2.2, "screening": -0.000166, "electrons": "39 σ, 40 π, 15 δ", "spin": 2, "S²": 2.15, "highest_filled_level_eV": -4.23, "dipole_D": -0.93, "spin_in_other_methods": {"Hartree–Fock": "0, though it failed on another state, which may be lower"}, "next_configuration_eV": 0.64, "starts_tried": 33}]}, "convergence_with_the_basis": [{"distance_Å": 0.5, "r²SCAN_eV": {"double_zeta": 3169.2, "triple_zeta": 3140.0, "quadruple_zeta": 3124.5}, "triple_over_quadruple_in_%": 0.5}, {"distance_Å": 1.0, "r²SCAN_eV": {"double_zeta": 247.8, "triple_zeta": 243.6, "quadruple_zeta": 242.3}, "triple_over_quadruple_in_%": 0.5}, {"distance_Å": 1.5, "r²SCAN_eV": {"double_zeta": 28.04, "triple_zeta": 27.48, "quadruple_zeta": 27.39}, "triple_over_quadruple_in_%": 0.3}, {"distance_Å": 1.8, "r²SCAN_eV": {"double_zeta": 4.859, "triple_zeta": 4.738, "quadruple_zeta": 4.71}, "triple_over_quadruple_in_%": 0.6}], "against_VASP": {"about": "How close VASP's PAW files can come. These are other runs than those above: r²SCAN without spin and with Fermi smearing of 0.3 eV, for the pair and its atoms, so that both codes treat spin and occupations alike. The values are free energies. VASP had its PBE-made files, a cubic box of 11 Å and the stated cutoff. Its error is against PySCF with all electrons, and includes those of its frozen cores, its overlapping spheres, its cutoff and its box, and that of PySCF's basis. The box's reached 3.5% in tests with Cs, at 3 eV. VASP's error is given as a percentage only where the all-electron repulsion is over 3 eV. A null is a run that didn't converge or finish, as VASP's may not where its spheres overlap far.", "values": [{"distance_Å": 1.0, "all_electrons_eV": 242.1, "VASP_eV": {"Ru and Sn at 400 eV": 54.68, "Ru_pv and Sn_d at 400 eV": 126.0, "Ru_sv_GW and Sn_sv_GW at 900 eV": 274.3}, "error_in_%": {"Ru and Sn at 400 eV": -77.4, "Ru_pv and Sn_d at 400 eV": -48.0, "Ru_sv_GW and Sn_sv_GW at 900 eV": 13.3}}, {"distance_Å": 1.1, "all_electrons_eV": 157.6, "VASP_eV": {"Ru and Sn at 400 eV": 37.61, "Ru_pv and Sn_d at 400 eV": 77.69, "Ru_sv_GW and Sn_sv_GW at 900 eV": 167.8}, "error_in_%": {"Ru and Sn at 400 eV": -76.1, "Ru_pv and Sn_d at 400 eV": -50.7, "Ru_sv_GW and Sn_sv_GW at 900 eV": 6.4}}, {"distance_Å": 1.2, "all_electrons_eV": 102.5, "VASP_eV": {"Ru and Sn at 400 eV": 25.73, "Ru_pv and Sn_d at 400 eV": 50.08, "Ru_sv_GW and Sn_sv_GW at 900 eV": 105.0}, "error_in_%": {"Ru and Sn at 400 eV": -74.9, "Ru_pv and Sn_d at 400 eV": -51.2, "Ru_sv_GW and Sn_sv_GW at 900 eV": 2.5}}, {"distance_Å": 1.3, "all_electrons_eV": 66.08, "VASP_eV": {"Ru and Sn at 400 eV": 17.56, "Ru_pv and Sn_d at 400 eV": 34.02, "Ru_sv_GW and Sn_sv_GW at 900 eV": 66.76}, "error_in_%": {"Ru and Sn at 400 eV": -73.4, "Ru_pv and Sn_d at 400 eV": -48.5, "Ru_sv_GW and Sn_sv_GW at 900 eV": 1.0}}, {"distance_Å": 1.4, "all_electrons_eV": 41.92, "VASP_eV": {"Ru and Sn at 400 eV": 11.96, "Ru_pv and Sn_d at 400 eV": 23.88, "Ru_sv_GW and Sn_sv_GW at 900 eV": 42.19}, "error_in_%": {"Ru and Sn at 400 eV": -71.5, "Ru_pv and Sn_d at 400 eV": -43.0, "Ru_sv_GW and Sn_sv_GW at 900 eV": 0.6}}, {"distance_Å": 1.5, "all_electrons_eV": 25.93, "VASP_eV": {"Ru and Sn at 400 eV": 7.984, "Ru_pv and Sn_d at 400 eV": 16.73, "Ru_sv_GW and Sn_sv_GW at 900 eV": 26.03}, "error_in_%": {"Ru and Sn at 400 eV": -69.2, "Ru_pv and Sn_d at 400 eV": -35.5, "Ru_sv_GW and Sn_sv_GW at 900 eV": 0.4}}, {"distance_Å": 1.6, "all_electrons_eV": 15.26, "VASP_eV": {"Ru and Sn at 400 eV": 4.957, "Ru_pv and Sn_d at 400 eV": 11.16, "Ru_sv_GW and Sn_sv_GW at 900 eV": 15.27}, "error_in_%": {"Ru and Sn at 400 eV": -67.5, "Ru_pv and Sn_d at 400 eV": -26.9, "Ru_sv_GW and Sn_sv_GW at 900 eV": 0.1}}, {"distance_Å": 1.8, "all_electrons_eV": 3.374, "VASP_eV": {"Ru and Sn at 400 eV": 0.38, "Ru_pv and Sn_d at 400 eV": 2.975, "Ru_sv_GW and Sn_sv_GW at 900 eV": 3.351}, "error_in_%": {"Ru and Sn at 400 eV": -88.8, "Ru_pv and Sn_d at 400 eV": -11.8, "Ru_sv_GW and Sn_sv_GW at 900 eV": -0.7}}, {"distance_Å": 2.0, "all_electrons_eV": -1.653, "VASP_eV": {"Ru and Sn at 400 eV": -2.44, "Ru_pv and Sn_d at 400 eV": -1.618, "Ru_sv_GW and Sn_sv_GW at 900 eV": -1.672}}, {"distance_Å": 2.2, "all_electrons_eV": -3.461, "VASP_eV": {"Ru and Sn at 400 eV": -3.663, "Ru_pv and Sn_d at 400 eV": -3.442, "Ru_sv_GW and Sn_sv_GW at 900 eV": -3.47}}, {"distance_Å": 2.4, "all_electrons_eV": -3.802, "VASP_eV": {"Ru and Sn at 400 eV": -3.867, "Ru_pv and Sn_d at 400 eV": -3.796, "Ru_sv_GW and Sn_sv_GW at 900 eV": -3.804}}]}, "notes_on_the_results": {"doubts": ["At 2.2 Å a coupled-cluster amplitude is over 0.25, so one determinant describes the pair poorly, and MP2 and CCSD(T) are less sure there.", "At 1.6, 1.8 Å MP2 is over 1.5 eV and over 10% from CCSD(T), so its second order isn't enough there."]}, "run_times": ["a free atom's levels in PySCF, in r²SCAN and then Hartree–Fock, to choose its frozen core, 2 runs (1 atoms): 9 to 31 s each on 16 vCPUs (AMD EPYC).", "all-electron runs of a free atom in PySCF: a search of its configurations in r²SCAN, and then LDA, PBE0, ωB97M-V, Hartree–Fock, MP2 and CCSD(T), 2 runs (1 atoms): 31 to 635 s each on 16 vCPUs (AMD EPYC).", "all-electron runs of the pair at each distance in PySCF: a search of its configurations in r²SCAN, and then LDA, PBE0, ωB97M-V, Hartree–Fock, MP2 and CCSD(T) (2 atoms): 9,448 s on 32 vCPUs (AMD EPYC).", "a search of the pair's configurations, in all-electron Hartree–Fock in PySCF (2 atoms): 4,942 s on 16 vCPUs (AMD EPYC).", "all-electron runs of a free atom in PySCF, from each high-spin filling of its s and d orbitals: r²SCAN, LDA, PBE0, ωB97M-V, Hartree–Fock, MP2 and CCSD(T) (1 atoms): 484 s on 16 vCPUs (AMD EPYC).", "all-electron r²SCAN single points without spin in PySCF, of the pair and its atoms (2 atoms): 367 s on 16 vCPUs (Intel Xeon)."]}